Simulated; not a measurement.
{"formula": "K3CdF6", "space_group": "P2_1/c", "property": "relaxed structure and formation energy", "method": {"name": "r²SCAN", "program": "dft", "known_error": "On oxides and halides in our tests, it missed measured formation enthalpies by 0.07 eV per atom and volumes by 1% on average. Its competing phases and elements may have used any of our builds. Put on one zero, their energies agreed within 0.13 meV per atom in nine of ten, but about one magnetic run in fifty ended in another state."}, "notes": ["A learned potential took the relaxation's first steps, and DFT finished it. No distortion of lower symmetry was looked for, except any that an order of spins or orbitals brings, so the crystal may be unstable against one.", "The hull is built from a list of measured and predicted phases of these elements, in the same method. Most of those were relaxed by a learned potential and then loosely by DFT, which in a few left the potential's cell as it was.", "The states at the Fermi level are averaged over about 0.1 eV.", "A label such as K1 counts that element's sites, in the structure's order.", "The formation energy is relative to bcc K, hcp Cd and F₂ molecules.", "Our list of phases has no other structure of this formula, so none was compared.", "Without a U, r²SCAN can turn an insulating oxide or halide with moments into a metal.", "r²SCAN can give a metal moments that are too large, or that the real one lacks, and can choose the wrong order."], "caution": "Some of these results are doubtful; see the notes after them.", "values": {"formation_energy_eV_per_atom": -2.534, "energy_above_hull_meV_per_atom": 20, "cohesive_energy_eV_per_atom": 3.42, "band_gap_eV": 0.0, "states_at_fermi_level_per_eV_per_atom": 0.96, "unenhanced_sommerfeld_coefficient_mJ_per_K2_per_mol_of_atoms": 2.26, "density_g_per_cm3": 3.19, "volume_Å3_per_atom": 17.86, "magnetic_order": "ferromagnetic", "kind_of_order_is_decided_in_this_method": false, "net_moment_μB_per_formula_unit": 1.0, "dimensions_of_bonding": 3, "is_polar": false, "nearest_neighbours_Å": {"Cd–F": 2.12, "K–F": 2.54}, "neighbours": {"K1": "6 F (2 at 2.54, 2 at 2.57 and 2 at 2.59 Å) [KF₆ octahedron, angles 83 to 97°]", "K2": "8 F at 2.64 to 3.35 Å [1 more F at 3.77 Å]", "Cd": "6 F (2 at 2.12, 2 at 2.13 and 2 at 2.17 Å) [CdF₆ octahedron]", "F1": "1 Cd at 2.13 Å and 4 K at 2.54 to 3.08 Å", "F2": "1 Cd at 2.17 Å and 4 K (3 at 2.59 to 2.80 and 1 at 3.35 Å)", "F3": "1 Cd at 2.12 Å and 3 K (1 at 2.57, 1 at 2.64 and 1 at 2.67 Å)"}, "shortest_distances_of_other_pairs_Å": {"K–K": 3.6, "K–Cd": 3.66}, "lowest_mixture_of_other_formulas": [{"formula": "KCdF3", "space_group": "Pnma", "share_of_atoms": 0.5, "formation_energy_eV_per_atom": -2.707, "structure_is_from": "the Materials Project"}, {"formula": "KF2", "space_group": "I4/mmm", "share_of_atoms": 0.3, "formation_energy_eV_per_atom": -2.048, "structure_is_from": "our own calculations"}, {"formula": "KF", "space_group": "Fm-3m", "share_of_atoms": 0.2, "formation_energy_eV_per_atom": -2.929, "structure_is_from": "the Materials Project"}], "energy_above_that_mixture_meV_per_atom": 20}, "structure": {"cell": {"a": 6.208, "b": 6.533, "c": 10.696, "beta": 124.55}, "sites": [["K", "2a", 0, 0, 0], ["K", "4e", 0.2239, 0.0587, 0.7453], ["Cd", "2d", 0.5, 0, 0.5], ["F", "4e", 0.1761, 0.18, 0.4523], ["F", "4e", 0.2518, 0.7315, 0.4271], ["F", "4e", 0.3909, 0.0569, 0.276]], "relaxed_in": "r²SCAN", "before_relaxation": {"source": "a calculated one from the Alexandria database", "space_group": "P2_1/c", "cell": {"a": 6.338, "b": 6.634, "c": 10.96, "beta": 124.61}, "sites": [["K", "2a", 0, 0, 0], ["K", "4e", 0.2261, 0.0559, 0.744], ["Cd", "2d", 0.5, 0, 0.5], ["F", "4e", 0.1733, 0.1796, 0.4511], ["F", "4e", 0.2528, 0.7315, 0.4261], ["F", "4e", 0.3917, 0.0603, 0.2756]]}}, "notes_on_the_results": {"notes": ["The relaxed crystal is itself among the listed phases, one from Alexandria.", "The magnetic order is undecided, since the lowest states are too close to rank with confidence."]}, "run_times": {"relaxation_and_ground_state": ["The learned potential PET-MAD, first guess at the structure, which DFT may not use (20 atoms): 14 s on 4 vCPUs (AMD EPYC).", "r²SCAN single point, 4 runs (20 atoms): from 17 s (60 k-points, light settings) to 41 s (60 k-points, spin-polarised, light settings) on 4 vCPUs, summing to 1.9 min.", "r²SCAN single point, 12 runs (spin-polarised): from 10 s (20 atoms, 60 k-points, light settings) to 2.2 min (40 atoms, 120 k-points) on 16 vCPUs, summing to 6.7 min.", "r²SCAN single point, 3 runs (40 atoms, spin-polarised, light settings): from 3 s (32 k-points) to 4 s (36 k-points) on one H100 GPU, summing to 10 s.", "r²SCAN relaxation (20 atoms, 120 k-points, spin-polarised, 6 steps): 34 s on 16 vCPUs (AMD EPYC).", "r²SCAN single point with band energies (20 atoms, 240 k-points, bands at 192 k-points, spin-polarised): 37 s on 16 vCPUs (AMD EPYC).", "r²SCAN single point with band energies (20 atoms, 240 k-points, bands at 32 k-points, spin-polarised): 1.7 min on 4 vCPUs (Intel Xeon 6975P-C).", "Together these used 2.3 vCPU-hours and 10 s of an H100."]}}